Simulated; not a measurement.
{"formula": "La3Si2", "space_group": "P4/mbm", "property": "formation and cohesive energy", "units": {"formation energy": "eV per atom", "cohesive energy": "eV per atom"}, "notes": ["These energies are for 0 K, without zero-point motion, and without spin–orbit coupling unless their method names it.", "The starting structure is a calculated one from the Materials Project, with 10 atoms in the primitive cell.", "Each ground state has the lowest of a few collinear magnetic orders, which needn't be the real crystal's.", "A method without structure_from relaxed the crystal itself. Its time sums all of its runs on this crystal, with any search of magnetic orders. A method with structure_from starts from that ground state, whose runs its time leaves out, and so does one with relaxed_again_from, which then relaxes the crystal by its own method. Runs on elements and free atoms, which many crystals share, are mostly left out too. Machines differ, so like runs' times can differ severalfold. K-points are counted before symmetry."], "calculated": {"learned potentials": [{"method": "MACE-MPA-0 (a learned potential that was trained on PBE), at its own relaxed structure and not DFT's", "program": "UPET 0.3.1; MACE 0.3.16; ASE 3.30", "values": {"formation energy": -0.646}, "vCPU_hours": 0.52, "longest_run": "The learned potentials MACE-MPA-0, PET-MAD, PET-OMat and PET-OMATPES, relaxation in each (36 atoms): 87 s on 4 vCPUs (AMD EPYC)", "time_is_shared_with": ["PET-OMATPES", "PET-OMat"]}, {"method": "PET-OMat (a learned potential that was trained on PBE), at its own relaxed structure and not DFT's", "program": "UPET 0.3.1; MACE 0.3.16; ASE 3.30", "values": {"formation energy": -0.628}, "vCPU_hours": 0.52, "longest_run": "The learned potentials MACE-MPA-0, PET-MAD, PET-OMat and PET-OMATPES, relaxation in each (36 atoms): 87 s on 4 vCPUs (AMD EPYC)", "time_is_shared_with": ["PET-OMATPES", "MACE-MPA-0"]}, {"method": "PET-OMATPES (a learned potential that was trained on r²SCAN), at its own relaxed structure and not DFT's", "program": "UPET 0.3.1; MACE 0.3.16; ASE 3.30", "values": {"formation energy": -0.712}, "vCPU_hours": 0.52, "longest_run": "The learned potentials MACE-MPA-0, PET-MAD, PET-OMat and PET-OMATPES, relaxation in each (36 atoms): 87 s on 4 vCPUs (AMD EPYC)", "time_is_shared_with": ["PET-OMat", "MACE-MPA-0"]}], "the local density approximation": [{"method": "LDA", "program": "our DFT code", "notes": ["Its PAW files were made for PBE, and in tests two programs' LDA formation energies typically differed by 0.01 eV per atom, and by 0.02 in oxides."], "values": {"formation energy": -0.635}, "magnetic_order": "none", "vCPU_hours": 0.59, "longest_run": "Our DFT code, LDA single point (10 atoms, 128 k-points, spin-polarised, light settings): 57 s on 4 vCPUs (Intel Xeon)"}], "GGAs": [{"method": "AM05", "program": "VASP 6.6.1", "values": {"formation energy": -0.656}, "magnetic_order": "none"}, {"method": "BLYP", "program": "our DFT code", "values": {"formation energy": -0.562}, "magnetic_order": "none", "vCPU_hours": 0.35, "longest_run": "Our DFT code, BLYP single point (10 atoms, 108 k-points, spin-polarised, light settings): 35 s on 4 vCPUs (Intel Xeon)"}, {"method": "PBE", "program": "VASP 6.6.1", "values": {"formation energy": -0.632}, "magnetic_order": "none"}, {"method": "PBE", "program": "our DFT code", "values": {"formation energy": -0.631}, "magnetic_order": "none", "vCPU_hours": 0.65, "longest_run": "Our DFT code, PBE single point (20 atoms, 64 k-points, spin-polarised, light settings): 57 s on 4 vCPUs (Intel Xeon)"}, {"method": "PBEsol", "program": "our DFT code", "values": {"formation energy": -0.651}, "magnetic_order": "none", "vCPU_hours": 0.59, "longest_run": "Our DFT code, PBEsol single point (20 atoms, 64 k-points, spin-polarised, light settings): 55 s on 4 vCPUs (Intel Xeon)"}, {"method": "PBEsol", "program": "VASP 6.6.1", "values": {"formation energy": -0.654}, "magnetic_order": "none"}, {"method": "revPBE", "program": "our DFT code", "values": {"formation energy": -0.626}, "magnetic_order": "none", "vCPU_hours": 0.61, "longest_run": "Our DFT code, revPBE single point (20 atoms, 64 k-points, spin-polarised, light settings): 36 s on 4 vCPUs (AMD EPYC)"}, {"method": "RPBE", "program": "our DFT code", "values": {"formation energy": -0.623}, "magnetic_order": "none", "vCPU_hours": 0.45, "longest_run": "Our DFT code, RPBE single point (10 atoms, 128 k-points, spin-polarised, light settings): 39 s on 4 vCPUs (AMD EPYC)"}], "GGAs with dispersion forces": [{"method": "BEEF-vdW", "program": "VASP 6.6.1", "values": {"formation energy": -0.623}, "magnetic_order": "none"}, {"method": "optB86b-vdW", "program": "VASP 6.6.1", "values": {"formation energy": -0.653}, "magnetic_order": "none"}, {"method": "optB88-vdW", "program": "VASP 6.6.1", "values": {"formation energy": -0.634}, "magnetic_order": "none"}, {"method": "PBE+D3", "program": "our DFT code", "values": {"formation energy": -0.661}, "magnetic_order": "none", "vCPU_hours": 0.5, "longest_run": "Our DFT code, PBE+D3 single point (10 atoms, 128 k-points, spin-polarised, light settings): 38 s on 4 vCPUs (AMD EPYC)"}, {"method": "rev-vdW-DF2", "program": "VASP 6.6.1", "values": {"formation energy": -0.646}, "magnetic_order": "none"}, {"method": "revPBE+D3", "program": "our DFT code", "values": {"formation energy": -0.675}, "magnetic_order": "none", "vCPU_hours": 0.68, "longest_run": "Our DFT code, revPBE+D3 single point (20 atoms, 64 k-points, spin-polarised, light settings): 64 s on 4 vCPUs (Intel Xeon)"}, {"method": "rVV10", "program": "VASP 6.6.1", "values": {"formation energy": -0.576}, "magnetic_order": "ferromagnetic, too faint to trust"}, {"method": "vdW-DF-cx", "program": "VASP 6.6.1", "values": {"formation energy": -0.665}, "magnetic_order": "none"}, {"method": "vdW-DF2", "program": "VASP 6.6.1", "values": {"formation energy": -0.531}, "magnetic_order": "none"}, {"method": "vdW-DF3-opt2", "program": "VASP 6.6.1", "values": {"formation energy": -0.648}, "magnetic_order": "none"}, {"method": "BEEF-vdW, with its ensemble's spread", "program": "VASP 6.6.1", "relaxed_again_from": "r²SCAN", "uncertainty_of_the_calculation": {"formation energy": 0.1}, "values": {"formation energy": -0.623}}], "meta-GGAs": [{"method": "LAK", "program": "VASP 6.6.1", "values": {"formation energy": -0.613}, "magnetic_order": "ferromagnetic, undecided", "notes_on_the_results": {"notes": ["Its formation energy is from double hcp La (space group P6_3/mmc, antiferromagnetic in LAK, unlike the real metal) and Si (space group Fd-3m)."]}}, {"method": "MS2", "program": "VASP 6.6.1", "notes": ["In our tests on magnetic metals, MS2's runs in VASP on one structure settled in states up to 0.17 eV per atom apart."], "values": {"formation energy": -0.606}, "magnetic_order": "ferromagnetic, undecided"}, {"method": "revTPSS", "program": "VASP 6.6.1", "notes": ["In our tests this functional took one or more elements, which it isn't run on, to energies that seem too low by over 0.1 eV per atom. A compound could do the same."], "values": {"formation energy": -0.698}, "magnetic_order": "none"}, {"method": "r²SCAN", "program": "our DFT code", "values": {"formation energy": -0.704, "cohesive energy": 4.93}, "magnetic_order": "ferromagnetic, undecided", "vCPU_hours": 1.0, "longest_run": "Our DFT code, r²SCAN single point (10 atoms, 128 k-points, spin-polarised, light settings): 49 s on 4 vCPUs (Intel Xeon)"}, {"method": "r²SCAN", "program": "VASP 6.6.1", "values": {"formation energy": -0.704, "cohesive energy": 4.93}, "magnetic_order": "ferromagnetic, undecided"}, {"method": "r²SCAN", "program": "ABINIT 10.8.3", "values": {"formation energy": -0.696}, "magnetic_order": "ferromagnetic, undecided"}, {"method": "r²SCAN+D3", "program": "our DFT code", "values": {"formation energy": -0.717}, "magnetic_order": "ferromagnetic, undecided", "vCPU_hours": 1.0, "longest_run": "Our DFT code, r²SCAN+D3 single point (10 atoms, 128 k-points, spin-polarised, light settings): 43 s on 16 vCPUs (Intel Xeon)"}, {"method": "r²SCAN+D4", "program": "our DFT code", "values": {"formation energy": -0.711}, "magnetic_order": "ferromagnetic, undecided", "vCPU_hours": 1.2, "longest_run": "Our DFT code, r²SCAN+D4 single point (10 atoms, 128 k-points, spin-polarised, light settings): 39 s on 16 vCPUs (AMD EPYC)"}, {"method": "r²SCAN+rVV10", "program": "our DFT code", "values": {"formation energy": -0.715, "cohesive energy": 5.18}, "magnetic_order": "ferromagnetic, undecided", "vCPU_hours": 1.3, "longest_run": "Our DFT code, r²SCAN+rVV10 single point (10 atoms, 128 k-points, spin-polarised, light settings): 57 s on 16 vCPUs (Intel Xeon)"}, {"method": "SCAN", "program": "VASP 6.6.1", "values": {"formation energy": -0.679}, "magnetic_order": "ferromagnetic, too faint to trust"}], "hybrid functionals": [{"method": "B3LYP", "program": "our DFT code", "values": {"formation energy": -0.639}, "magnetic_order": "none", "vCPU_hours": 4.5, "longest_run": "Our DFT code, B3LYP single point (10 atoms, 54 k-points, spin-polarised): 6.1 min on 16 vCPUs (AMD EPYC)"}, {"method": "HSE06", "program": "our DFT code", "values": {"formation energy": -0.715}, "magnetic_order": "ferromagnetic, too faint to trust", "vCPU_hours": 5.0, "longest_run": "Our DFT code, HSE06 relaxation (10 atoms, 54 k-points, spin-polarised, 5 steps): 7.0 min on 16 vCPUs (AMD EPYC)"}, {"method": "HSE06", "program": "VASP 6.6.1", "values": {"formation energy": -0.725}, "magnetic_order": "ferromagnetic, undecided"}, {"method": "HSE06+D3", "program": "our DFT code", "values": {"formation energy": -0.772}, "magnetic_order": "ferromagnetic, too faint to trust", "vCPU_hours": 6.8, "longest_run": "Our DFT code, HSE06+D3 relaxation (10 atoms, 54 k-points, spin-polarised, 5 steps): 12 min on 16 vCPUs (Intel Xeon)"}, {"method": "HSEsol", "program": "our DFT code", "values": {"formation energy": -0.725}, "magnetic_order": "ferromagnetic, too faint to trust", "vCPU_hours": 5.9, "longest_run": "Our DFT code, HSEsol relaxation (10 atoms, 54 k-points, spin-polarised, 4 steps): 9.1 min on 16 vCPUs (AMD EPYC)"}, {"method": "PBE0", "program": "our DFT code", "values": {"formation energy": -0.728}, "magnetic_order": "none", "vCPU_hours": 4.3, "longest_run": "Our DFT code, PBE0 single point (10 atoms, 54 k-points, spin-polarised): 5.3 min on 16 vCPUs (AMD EPYC)"}, {"method": "r²SCAN0", "program": "our DFT code", "values": {"formation energy": -0.785}, "magnetic_order": "ferromagnetic", "vCPU_hours": 4.8, "longest_run": "Our DFT code, r²SCAN0 relaxation (10 atoms, 54 k-points, spin-polarised, 8 steps): 9.7 min on 16 vCPUs (AMD EPYC)"}, {"method": "r²SCANh", "program": "our DFT code", "values": {"formation energy": -0.737}, "magnetic_order": "ferromagnetic", "vCPU_hours": 6.1, "longest_run": "Our DFT code, r²SCANh relaxation (10 atoms, 54 k-points, spin-polarised, 4 steps): 9.0 min on 16 vCPUs (Intel Xeon)"}], "the RPA": [{"method": "RPA", "program": "VASP 6.6.1", "structure_from": "r²SCAN", "magnetic_order_of_its_ground_state": "ferromagnetic, undecided", "uncertainty_of_the_calculation": {"formation energy": 0.03}, "notes": ["The RPA's orbitals, r²SCAN's and not PBEsol's, were chosen here partly because they matched measured energies and volumes slightly better, in tests that may have included this crystal."], "values": {"formation energy": -0.64}}]}, "without_a_value": [{"methods": ["r²SCAN-L in VASP"], "why": "Our set-up doesn't run it."}, {"methods": ["OFR2 in VASP"], "why": "Our set-up doesn't run it."}, {"methods": ["AFQMC on cohesion, on r²SCAN in our DFT code"], "why": "Our set-up doesn't run it: AFQMC isn't set up for La, for want of an atomic dataset with which its Hartree–Fock and RPA parts are known to be sound."}, {"methods": ["diffusion Monte Carlo on cohesion, on r²SCAN in our DFT code"], "why": "Our set-up doesn't run it: As it's set up here, diffusion Monte Carlo takes only an insulator without moments, and this crystal isn't one."}]}